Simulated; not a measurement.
{"formula": "AgNO3", "space_group": "R3c", "property": "surface energy and band edges", "of": {"face": "(0 0 0 1)", "terminations": ["half a plane of Ag, with NO3 at 0.94 Å beneath it as cut", "half a plane of Ag, with NO3 at 1.79 Å beneath it as cut"]}, "method": {"name": "r²SCAN on a slab", "program": "dft"}, "notes": ["The cut leaves half of one plane on each side, and a face that ends in a whole plane can have very different values.", "The cut breaks 13.0 Ag–O (2.41 to 2.55 Å) bonds per nm², for the two new faces together.", "The slab's two sides differ, so its energy and stress are their means, and any pair of numbers is in the order of the terminations.", "The slab is bare and stoichiometric. A learned potential (PET-OMat) chose its cut.", "The remaining notes are on the crystal's structure and ground state.", "r²SCAN puts Cu's and Ag's filled d levels too high, so such a compound's gap is typically 0.8 to 1.5 eV too narrow, and can close."], "caution": "Some of these results are doubtful; see the notes after them.", "values": {"mean_surface_energy_J_per_m2": null, "ionisation_energy_eV": null, "electron_affinity_eV": null}, "structure": {"cell": {"a": 5.155, "c": 16.388}, "sites": [["Ag", "6a", 0, 0, 0], ["N", "6a", 0, 0, 0.2246], ["O", "18b", 0.1263, 0.3981, 0.3907]], "relaxed_in": "r²SCAN", "starting_structure": "a calculated one from the Materials Project", "slab": {"atoms": 80, "thickness_A": 21.9, "surface_cell": {"a": 5.16, "b": 8.93, "gamma": 90.0}}}, "ground_state": {"method": "r²SCAN", "program": "dft", "energy_above_hull_meV_per_atom": 0, "magnetic_order": "none"}, "notes_on_the_results": {"notes": ["As cut, the slab has an electric field inside, from a polar cut or from charge that passes between its sides, and it wasn't relaxed. Another termination of this face needn't have one. Such a field tilts a slab's levels, and makes its energy depend on its thickness. So its figures are unreliable, and none is given as a value."], "on_the_method": {"known_error": "None applies, since it gives no value."}}, "run_times": {"this_property": ["The learned potential PET-OMat, first guess at the structure, which DFT may not use (10 atoms): 11 s on 4 vCPUs (Intel Xeon).", "The learned potential PET-OMat, screening and relaxations of candidate slabs, 6 runs (at most 128 atoms): from 95 s (1 face) to 11 min (13 faces) on 16 vCPUs, summing to 26 min.", "r²SCAN single point, 19 runs: from 14 s (50 atoms, 4 k-points, cell with vacuum) to 18 min (180 atoms, 30 k-points, cell with vacuum) on 16 vCPUs (AMD EPYC), summing to 56 min.", "r²SCAN single point, 7 runs: from 10 s (10 atoms, 96 k-points) to 32 s (20 atoms, 72 k-points) on 4 vCPUs (AMD EPYC), summing to 1.9 min.", "r²SCAN relaxation in a fixed cell, 2 runs (6 k-points, cell with vacuum): 54 s (50 atoms, 9 steps) and 77 s (70 atoms, 11 steps) on 16 vCPUs (AMD EPYC).", "r²SCAN single point with band energies (70 atoms, 12 k-points, bands at 20 k-points, cell with vacuum): 82 s on 16 vCPUs (AMD EPYC).", "r²SCAN single point with band energies, 2 runs (10 atoms, bands at 1 k-point): 6 s (108 k-points) and 6 s (4×4×4 k-mesh) on 4 vCPUs (AMD EPYC).", "HSE06 single point with band energies (10 atoms, 108 k-points, bands at 1 k-point): 25 s on 16 vCPUs (AMD EPYC).", "HSE06 single point (50 atoms, 4 k-points, cell with vacuum): 17 min on 16 vCPUs (AMD EPYC).", "Together these used 28 vCPU-hours.", "These runs were for 8 cuts of its faces together."]}}